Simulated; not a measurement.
{"formula": "LaAuSnS", "space_group": "R-3m", "property": "optical response and colour of a metal", "method": {"name": "r²SCAN+rVV10", "program": "dft", "known_error": "In our tests on 21 metals, its reflectance near 633 nm missed the measured one by 4 percentage points in the median, but by 19 to 28 in copper, TiN and AuAl₂, and in an earlier test by 38 in VN."}, "notes": ["The spectrum is that of independent particles, without local fields or spin–orbit coupling. The free electrons' damping isn't calculated, but taken as 0.1 eV. The transitions between bands are smeared by 0.1 eV, and their lifetimes, which would smooth peaks and dips, are left out.", "A reflectance is a flat surface's at normal incidence, and the colour is that of its mirror reflection in daylight. They and ε are means over polarisations. The film is free-standing and has that mean ε, and the sunlight is AM1.5G. The sphere is far smaller than the wavelength, and a value for a range is a mean over photon energy. The dip is the lowest clear local minimum from 390 to 750 nm, and its place is only rough.", "r²SCAN+rVV10 puts the filled d bands of Au too high, so any transitions from them begin too low, in a true metal by some tenths of an eV. r²SCAN+rVV10 misplaces the f levels of La, so the transitions from or to them are unreliable.", "The lowest plasmon is taken as the first energy at which ε₁ rises through zero with an ε₂ under 2, or under 5 if that zero is sharp. The strongest peak of energy loss can lie far higher. Over 8 eV ε₁ often grazes zero, so the plasmon can be many eV wide, and another zero could have counted. Its energy hasn't been tested against measurement."], "structure": {"cell": {"a": 4.611, "c": 34.774}, "sites": [["La", "6c", 0, 0, 0.1118], ["Au", "6c", 0, 0, 0.3814], ["Sn", "6c", 0, 0, 0.2995], ["S", "6c", 0, 0, 0.1966]], "relaxed_in": "r²SCAN+rVV10", "starting_structure": "a calculated one from the Alexandria database"}, "values": {"unscreened_plasma_energy_of_free_electrons_eV": 3.42, "least_unscreened_plasma_energy_over_polarisations_eV": 0.74, "polarisation_of_plasmon_and_onset": "across c", "lowest_plasmon_eV": 10.87, "interband_onset_eV": null, "reflectance_percent": {"450 nm": 48, "550 nm": 42, "633 nm": 44, "650 nm": 43}, "permittivity_at_633_nm": {"ε1": 3.8, "ε2": 12}, "dip_in_reflectance": {"wavelength_nm": 700, "reflectance_percent": 37}, "interband_ε2": {"0.5 eV": 10, "0.75 eV": 9.3, "1 eV": 10, "1.25 eV": 22, "1.5 eV": 14, "2 eV": 11, "3 eV": 12, "5 eV": 7.5}, "colour_CIELAB": {"L*": 71, "a*": 4, "b*": -4, "C*": 6}, "sunlight_absorbed_by_an_opaque_piece_percent": 52, "daylight_through_a_10_nm_film_percent": 36, "width_of_hyperbolic_range_eV": 0.39, "absorption_of_a_small_sphere_in_water_um2_per_um3": {"400 to 700 nm": 17, "700 to 1350 nm": 7.6}, "mean_interband_ε2_from_800_to_2500_nm": 14}, "ground_state": {"method": "r²SCAN+rVV10", "program": "dft", "energy_above_hull_meV_per_atom": 124, "magnetic_order": "none"}, "notes_on_the_results": {"notes": ["The free electrons' plasma energy is 3.42 eV (4.2 across c and 0.7 along c). The plasmon is given for light polarised across c, where the crystal conducts best. That polarisation's ε₁ first rises through zero at 1.04 eV, but with an ε₂ of 15 that is too damped to count as a plasmon. The lowest zero that is sharp, or has little loss, is the plasmon at 10.87 eV.", "Up to 8 eV, the mean ε₂ of the transitions between bands has local peaks of 25 at 1.3 eV, 16 at 2.8 eV, 8.2 at 4.9 eV and 5.5 at 7.2 eV. For light polarised across c, the ε₂ of the transitions between bands is already over 1 at 0.3 eV, the lowest energy that is looked at, so no onset is given. A clear window, in which it stays under 1 just above the plasmon, is looked for only where the plasmon lies under 5 eV.", "At 633 nm, by axis, ε is −0.37 + 15i across c and 12 + 5.2i along c. Depending on the polarisation, it reflects 49% across c and 33% along c, a contrast of 16 points.", "Between 0.5 and 5 eV, a small sphere of it in water absorbs with its most prominent peak at 3.86 eV, where its cross-section for each volume is 48 μm² per μm³ and ε is −1.6 + 6.9i for the polarisation that absorbs most. The sphere's plasmon needs ε₁ near −3.5 and a small ε₂.", "From 0.3 eV, the lowest energy that is looked at, to 0.69 eV the crystal is hyperbolic: ε₁ is negative for one polarisation and positive for another, and in both larger in size than ε₂. The loss matters least at 0.36 eV, where ε is −105 + 49i across c and 16 + 2.3i along c. Its upper end is set by the negative ε₁, and just beyond it ε is −18 + 18i across c.", "The remaining notes are on the crystal's structure and ground state.", "Spin–orbit coupling takes the ground state's density of states at the Fermi level from 0.25 to 0.30 per eV per atom."]}, "run_times": {"this_property": ["r²SCAN+rVV10 single point with independent-particle optics (8 atoms, 392 k-points, 134 bands, k·p interpolation between the k-points): 2.3 min on 4 vCPUs (Intel Xeon)."]}}